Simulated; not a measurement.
{"series": "Zn on the Al site of amorphous Al₂O₃ in a stack of amorphous Al₂O₃ on amorphous In₃GaZn₂O₈, by its depth at interface 1, amorphous In₃GaZn₂O₈ under amorphous Al₂O₃", "what_changes": "its depth, and with it the local bonds and strain, and the potential of any built-in field, which in a glass is an accident of this small cell", "about": "These values are gathered from the members' own records, and the series may have further members that aren't given here. A pair of members is compared in the methods that have both. The methods disagree on it if two put it in opposite orders, each by more than any stated margin, and it's otherwise too close to tell if one is within that margin. Signs are counted likewise. A percentage is null where the mean size is within the margin. Agreement between methods doesn't show that they're right.", "quantities": [{"quantity": "the level +1/0, in eV over the valence edge of amorphous In₃GaZn₂O₈", "methods_and_checks": ["Plane-wave PAW DFT, with waves that fade out about a cutoff of 510 eV and end at 561, the one k-point (¼, ¼, ¼) and 0.01 eV of Gaussian smearing. The meta-GGA r²SCAN and the screened hybrid HSE06 each relaxed all the atoms, at a fixed lattice. Each cell is a periodic stack of 200 to 350 atoms or so, and a charge's images are corrected for in a model of layered dielectrics. Each charge has the lowest form that a search found near that site with the charge kept at the defect. Where a level lies outside the stack's gap, one of its charges is only metastable, and may lie several eV over a form that gives its carrier to the bands. A layer's band edges are calculated apart, in the same functional on a k-mesh, and lined up by the potential at its inner atoms. They are the bulk material's, and lack a thin layer's confinement, though a monolayer's are those of the lone sheet. A crystal's have r²SCAN's shift from spin–orbit coupling, which nothing else has, and a glass's lie in the tails of its bands. Against 10 measured levels of dangling bonds at Si and SiC under SiO₂, HSE06 was 0.58 eV off on average (28% of the gap). That failed our check, as it did no better between like cases than predicting no change. On Si its +1/0 levels were on average 0.31 eV too low (28%), and its 0/−1 levels 0.13 eV too high (12%). On SiC those of a C adatom over a second-layer C, which may not be the measured centre, were 2.01 eV too high (62%). Against 46 measured levels of main-group defects in bulk crystals, placed in the middle of such stacks' channels, HSE06 gave a value for 43, and was 0.13 eV off on average (7% of the gap). That missed our marks, but beat predicting no change between like cases. Against 24 measured levels of transition metals placed likewise, HSE06 was 0.18 eV off on average (13% of the gap). That passed our check. Against 9 measured levels in insulators, which are less surely assigned, HSE06 gave a value for 7, and was 0.54 eV off on average (8% of the insulator's calculated gap), mostly too low. That missed our marks, but beat predicting no change between like cases. Against 36 measured valence offsets at insulators, HSE06 was 0.73 eV off on average (36% of their size), mostly too low. That missed our marks, but beat predicting no change between like cases. HSE06's isotropic hyperfine couplings were a median of 22% from 9 measured ones. That missed our marks, but beat predicting no change between like cases."], "members": [{"member": "0.3 Å into the amorphous In₃GaZn₂O₈ from interface 1, amorphous In₃GaZn₂O₈ under amorphous Al₂O₃ (at Al179, which was bonded to five O)", "note": "In HSE06 these two charges are never the lowest together. In HSE06's charge +1 the stack's own anions have bonded to each other (O112–O130), which takes two holes. A level that makes such a bond may be the stack's own, and the search reaches it beside only some defects. In a cell of twice the area, charge +1 relaxed to other bonds, which is part of its change there.", "HSE06": 1.1, "HISS": 1.48, "TASK": -0.32}, {"member": "0.3 Å into the amorphous Al₂O₃ from interface 1, amorphous In₃GaZn₂O₈ under amorphous Al₂O₃ (at Al169, which was bonded to four O)", "note": "In HSE06's charge +1 the stack's own anions have bonded to each other (O105–O254), which takes two holes. A level that makes such a bond may be the stack's own, and the search reaches it beside only some defects.", "HSE06": 0.38, "HISS": 0.86, "TASK": -1.01}, {"member": "1.3 Å into the amorphous Al₂O₃ from interface 1, amorphous In₃GaZn₂O₈ under amorphous Al₂O₃ (at Al178, which was bonded to four O)", "note": "In HSE06 these two charges are never the lowest together. In HSE06's charge +1 the stack has rebonded well beyond the defect, and an atom over 5 Å away has moved by over 1 Å. Its energy and levels include that rearrangement. In HSE06's charge +1 the stack's own anions have bonded to each other (O138–O264), which takes two holes. A level that makes such a bond may be the stack's own, and the search reaches it beside only some defects.", "HSE06": 1.38, "HISS": 2.08, "TASK": -0.33}], "agreement": {"margin": 0.05, "HISS against HSE06": {"on_each_member's_sign": {"agree": 3, "disagree": 0}, "on_each_pair's_order": {"agree": 3, "disagree": 0}, "mean_difference": 0.52, "mean_absolute_difference_as_percent_of_the_mean_size": 54.5, "mean_absolute_difference_in_changes_between_members_as_percent_of_their_mean_size": 32.0}, "TASK against HSE06": {"on_each_member's_sign": {"agree": 0, "disagree": 3}, "on_each_pair's_order": {"agree": 2, "disagree": 0, "too_close_to_tell": 1}, "mean_difference": -1.51, "mean_absolute_difference_as_percent_of_the_mean_size": 158.0, "mean_absolute_difference_in_changes_between_members_as_percent_of_their_mean_size": 32.0}}}, {"quantity": "the level +1/−1, in eV over the valence edge of amorphous In₃GaZn₂O₈", "methods_and_checks": ["Plane-wave PAW DFT, with waves that fade out about a cutoff of 510 eV and end at 561, the one k-point (¼, ¼, ¼) and 0.01 eV of Gaussian smearing. The meta-GGA r²SCAN and the screened hybrid HSE06 each relaxed all the atoms, at a fixed lattice. Each cell is a periodic stack of 200 to 350 atoms or so, and a charge's images are corrected for in a model of layered dielectrics. Each charge has the lowest form that a search found near that site with the charge kept at the defect. Where a level lies outside the stack's gap, one of its charges is only metastable, and may lie several eV over a form that gives its carrier to the bands. A layer's band edges are calculated apart, in the same functional on a k-mesh, and lined up by the potential at its inner atoms. They are the bulk material's, and lack a thin layer's confinement, though a monolayer's are those of the lone sheet. A crystal's have r²SCAN's shift from spin–orbit coupling, which nothing else has, and a glass's lie in the tails of its bands. Against 10 measured levels of dangling bonds at Si and SiC under SiO₂, HSE06 was 0.58 eV off on average (28% of the gap). That failed our check, as it did no better between like cases than predicting no change. On Si its +1/0 levels were on average 0.31 eV too low (28%), and its 0/−1 levels 0.13 eV too high (12%). On SiC those of a C adatom over a second-layer C, which may not be the measured centre, were 2.01 eV too high (62%). Against 46 measured levels of main-group defects in bulk crystals, placed in the middle of such stacks' channels, HSE06 gave a value for 43, and was 0.13 eV off on average (7% of the gap). That missed our marks, but beat predicting no change between like cases. Against 24 measured levels of transition metals placed likewise, HSE06 was 0.18 eV off on average (13% of the gap). That passed our check. Against 9 measured levels in insulators, which are less surely assigned, HSE06 gave a value for 7, and was 0.54 eV off on average (8% of the insulator's calculated gap), mostly too low. That missed our marks, but beat predicting no change between like cases. Against 36 measured valence offsets at insulators, HSE06 was 0.73 eV off on average (36% of their size), mostly too low. That missed our marks, but beat predicting no change between like cases. HSE06's isotropic hyperfine couplings were a median of 22% from 9 measured ones. That missed our marks, but beat predicting no change between like cases."], "members": [{"member": "0.3 Å into the amorphous In₃GaZn₂O₈ from interface 1, amorphous In₃GaZn₂O₈ under amorphous Al₂O₃ (at Al179, which was bonded to five O)", "note": "In HSE06's charge +1 the stack's own anions have bonded to each other (O112–O130), which takes two holes. A level that makes such a bond may be the stack's own, and the search reaches it beside only some defects. In a cell of twice the area, charge +1 relaxed to other bonds, which is part of its change there.", "HSE06": 1.07, "HISS": 1.52, "TASK": -0.13}, {"member": "1.3 Å into the amorphous Al₂O₃ from interface 1, amorphous In₃GaZn₂O₈ under amorphous Al₂O₃ (at Al178, which was bonded to four O)", "note": "In HSE06's charge +1 the stack has rebonded well beyond the defect, and an atom over 5 Å away has moved by over 1 Å. Its energy and levels include that rearrangement. In HSE06's charge +1 the stack's own anions have bonded to each other (O138–O264), which takes two holes. A level that makes such a bond may be the stack's own, and the search reaches it beside only some defects.", "HSE06": 1.14, "HISS": 1.69, "TASK": -0.1}], "agreement": {"margin": 0.05, "HISS against HSE06": {"on_each_member's_sign": {"agree": 2, "disagree": 0}, "on_each_pair's_order": {"agree": 1, "disagree": 0}, "mean_difference": 0.5, "mean_absolute_difference_as_percent_of_the_mean_size": 45.2, "mean_absolute_difference_in_changes_between_members_as_percent_of_their_mean_size": 142.9}, "TASK against HSE06": {"on_each_member's_sign": {"agree": 0, "disagree": 2}, "on_each_pair's_order": {"agree": 0, "disagree": 0, "too_close_to_tell": 1}, "mean_difference": -1.22, "mean_absolute_difference_as_percent_of_the_mean_size": 110.4, "mean_absolute_difference_in_changes_between_members_as_percent_of_their_mean_size": 57.1}}}, {"quantity": "the level 0/−1, in eV over the valence edge of amorphous In₃GaZn₂O₈", "methods_and_checks": ["Plane-wave PAW DFT, with waves that fade out about a cutoff of 510 eV and end at 561, the one k-point (¼, ¼, ¼) and 0.01 eV of Gaussian smearing. The meta-GGA r²SCAN and the screened hybrid HSE06 each relaxed all the atoms, at a fixed lattice. Each cell is a periodic stack of 200 to 350 atoms or so, and a charge's images are corrected for in a model of layered dielectrics. Each charge has the lowest form that a search found near that site with the charge kept at the defect. Where a level lies outside the stack's gap, one of its charges is only metastable, and may lie several eV over a form that gives its carrier to the bands. A layer's band edges are calculated apart, in the same functional on a k-mesh, and lined up by the potential at its inner atoms. They are the bulk material's, and lack a thin layer's confinement, though a monolayer's are those of the lone sheet. A crystal's have r²SCAN's shift from spin–orbit coupling, which nothing else has, and a glass's lie in the tails of its bands. Against 10 measured levels of dangling bonds at Si and SiC under SiO₂, HSE06 was 0.58 eV off on average (28% of the gap). That failed our check, as it did no better between like cases than predicting no change. On Si its +1/0 levels were on average 0.31 eV too low (28%), and its 0/−1 levels 0.13 eV too high (12%). On SiC those of a C adatom over a second-layer C, which may not be the measured centre, were 2.01 eV too high (62%). Against 46 measured levels of main-group defects in bulk crystals, placed in the middle of such stacks' channels, HSE06 gave a value for 43, and was 0.13 eV off on average (7% of the gap). That missed our marks, but beat predicting no change between like cases. Against 24 measured levels of transition metals placed likewise, HSE06 was 0.18 eV off on average (13% of the gap). That passed our check. Against 9 measured levels in insulators, which are less surely assigned, HSE06 gave a value for 7, and was 0.54 eV off on average (8% of the insulator's calculated gap), mostly too low. That missed our marks, but beat predicting no change between like cases. Against 36 measured valence offsets at insulators, HSE06 was 0.73 eV off on average (36% of their size), mostly too low. That missed our marks, but beat predicting no change between like cases. HSE06's isotropic hyperfine couplings were a median of 22% from 9 measured ones. That missed our marks, but beat predicting no change between like cases."], "members": [{"member": "0.3 Å into the amorphous In₃GaZn₂O₈ from interface 1, amorphous In₃GaZn₂O₈ under amorphous Al₂O₃ (at Al179, which was bonded to five O)", "note": "In HSE06 these two charges are never the lowest together. In HSE06's charge +1 the stack's own anions have bonded to each other (O112–O130), which takes two holes. A level that makes such a bond may be the stack's own, and the search reaches it beside only some defects. In a cell of twice the area, charge +1 relaxed to other bonds, which is part of its change there.", "HSE06": 1.03, "HISS": 1.56, "TASK": 0.06, "r²SCAN": 0.25}, {"member": "0.3 Å into the amorphous Al₂O₃ from interface 1, amorphous In₃GaZn₂O₈ under amorphous Al₂O₃ (at Al169, which was bonded to four O)", "note": "In HSE06's charge +1 the stack's own anions have bonded to each other (O105–O254), which takes two holes. A level that makes such a bond may be the stack's own, and the search reaches it beside only some defects.", "HSE06": 1.0, "HISS": 1.44, "TASK": 0.07, "r²SCAN": 0.26}, {"member": "1.3 Å into the amorphous Al₂O₃ from interface 1, amorphous In₃GaZn₂O₈ under amorphous Al₂O₃ (at Al178, which was bonded to four O)", "note": "In HSE06 these two charges are never the lowest together. In HSE06's charge +1 the stack has rebonded well beyond the defect, and an atom over 5 Å away has moved by over 1 Å. Its energy and levels include that rearrangement. In HSE06's charge +1 the stack's own anions have bonded to each other (O138–O264), which takes two holes. A level that makes such a bond may be the stack's own, and the search reaches it beside only some defects.", "HSE06": 0.91, "HISS": 1.29, "TASK": 0.12, "r²SCAN": 0.3}, {"member": "5.2 Å into the amorphous Al₂O₃ from interface 1, amorphous In₃GaZn₂O₈ under amorphous Al₂O₃ (at Al174, which was bonded to five O)", "HSE06": 0.76, "HISS": 1.13, "TASK": 0.07, "r²SCAN": 0.21}], "agreement": {"margin": 0.05, "HISS against HSE06": {"on_each_member's_sign": {"agree": 4, "disagree": 0}, "on_each_pair's_order": {"agree": 5, "disagree": 0, "too_close_to_tell": 1}, "mean_difference": 0.43, "mean_absolute_difference_as_percent_of_the_mean_size": 46.5, "mean_absolute_difference_in_changes_between_members_as_percent_of_their_mean_size": 60.0}, "TASK against HSE06": {"on_each_member's_sign": {"agree": 4, "disagree": 0}, "on_each_pair's_order": {"agree": 0, "disagree": 1, "too_close_to_tell": 5}, "mean_difference": -0.845, "mean_absolute_difference_as_percent_of_the_mean_size": 91.4, "mean_absolute_difference_in_changes_between_members_as_percent_of_their_mean_size": 108.9}, "r²SCAN against HSE06": {"on_each_member's_sign": {"agree": 4, "disagree": 0}, "on_each_pair's_order": {"agree": 1, "disagree": 0, "too_close_to_tell": 5}, "mean_difference": -0.67, "mean_absolute_difference_as_percent_of_the_mean_size": 72.4, "mean_absolute_difference_in_changes_between_members_as_percent_of_their_mean_size": 91.1}}}, {"quantity": "the formation energy of charge +1, in eV, with atoms exchanged with their elements and the Fermi level at the valence edge of amorphous In₃GaZn₂O₈", "methods_and_checks": ["Plane-wave PAW DFT, with waves that fade out about a cutoff of 510 eV and end at 561, the one k-point (¼, ¼, ¼) and 0.01 eV of Gaussian smearing. The meta-GGA r²SCAN and the screened hybrid HSE06 each relaxed all the atoms, at a fixed lattice. Each cell is a periodic stack of 200 to 350 atoms or so, and a charge's images are corrected for in a model of layered dielectrics. Each charge has the lowest form that a search found near that site with the charge kept at the defect. Where a level lies outside the stack's gap, one of its charges is only metastable, and may lie several eV over a form that gives its carrier to the bands. A layer's band edges are calculated apart, in the same functional on a k-mesh, and lined up by the potential at its inner atoms. They are the bulk material's, and lack a thin layer's confinement, though a monolayer's are those of the lone sheet. A crystal's have r²SCAN's shift from spin–orbit coupling, which nothing else has, and a glass's lie in the tails of its bands. Against 10 measured levels of dangling bonds at Si and SiC under SiO₂, HSE06 was 0.58 eV off on average (28% of the gap). That failed our check, as it did no better between like cases than predicting no change. On Si its +1/0 levels were on average 0.31 eV too low (28%), and its 0/−1 levels 0.13 eV too high (12%). On SiC those of a C adatom over a second-layer C, which may not be the measured centre, were 2.01 eV too high (62%). Against 46 measured levels of main-group defects in bulk crystals, placed in the middle of such stacks' channels, HSE06 gave a value for 43, and was 0.13 eV off on average (7% of the gap). That missed our marks, but beat predicting no change between like cases. Against 24 measured levels of transition metals placed likewise, HSE06 was 0.18 eV off on average (13% of the gap). That passed our check. Against 9 measured levels in insulators, which are less surely assigned, HSE06 gave a value for 7, and was 0.54 eV off on average (8% of the insulator's calculated gap), mostly too low. That missed our marks, but beat predicting no change between like cases. Against 36 measured valence offsets at insulators, HSE06 was 0.73 eV off on average (36% of their size), mostly too low. That missed our marks, but beat predicting no change between like cases. HSE06's isotropic hyperfine couplings were a median of 22% from 9 measured ones. That missed our marks, but beat predicting no change between like cases."], "members": [{"member": "0.3 Å into the amorphous In₃GaZn₂O₈ from interface 1, amorphous In₃GaZn₂O₈ under amorphous Al₂O₃ (at Al179, which was bonded to five O)", "note": "In HSE06's charge +1 the stack's own anions have bonded to each other (O112–O130), which takes two holes. A level that makes such a bond may be the stack's own, and the search reaches it beside only some defects. In a cell of twice the area, charge +1 relaxed to other bonds, which is part of its change there.", "HSE06": 4.61, "HISS": 4.38}, {"member": "0.3 Å into the amorphous Al₂O₃ from interface 1, amorphous In₃GaZn₂O₈ under amorphous Al₂O₃ (at Al169, which was bonded to four O)", "note": "In HSE06's charge +1 the stack's own anions have bonded to each other (O105–O254), which takes two holes. A level that makes such a bond may be the stack's own, and the search reaches it beside only some defects.", "HSE06": 5.39, "HISS": 5.28}, {"member": "1.3 Å into the amorphous Al₂O₃ from interface 1, amorphous In₃GaZn₂O₈ under amorphous Al₂O₃ (at Al178, which was bonded to four O)", "note": "In HSE06's charge +1 the stack has rebonded well beyond the defect, and an atom over 5 Å away has moved by over 1 Å. Its energy and levels include that rearrangement. In HSE06's charge +1 the stack's own anions have bonded to each other (O138–O264), which takes two holes. A level that makes such a bond may be the stack's own, and the search reaches it beside only some defects.", "HSE06": 4.55, "HISS": 4.39}], "agreement": {"margin": 0.05, "HISS against HSE06": {"on_each_member's_sign": {"agree": 3, "disagree": 0}, "on_each_pair's_order": {"agree": 2, "disagree": 0, "too_close_to_tell": 1}, "mean_difference": -0.167, "mean_absolute_difference_as_percent_of_the_mean_size": 3.4, "mean_absolute_difference_in_changes_between_members_as_percent_of_their_mean_size": 14.3}}}, {"quantity": "the formation energy of charge 0, in eV, with atoms exchanged with their elements", "methods_and_checks": ["Plane-wave PAW DFT, with waves that fade out about a cutoff of 510 eV and end at 561, the one k-point (¼, ¼, ¼) and 0.01 eV of Gaussian smearing. The meta-GGA r²SCAN and the screened hybrid HSE06 each relaxed all the atoms, at a fixed lattice. Each cell is a periodic stack of 200 to 350 atoms or so, and a charge's images are corrected for in a model of layered dielectrics. Each charge has the lowest form that a search found near that site with the charge kept at the defect. Where a level lies outside the stack's gap, one of its charges is only metastable, and may lie several eV over a form that gives its carrier to the bands. A layer's band edges are calculated apart, in the same functional on a k-mesh, and lined up by the potential at its inner atoms. They are the bulk material's, and lack a thin layer's confinement, though a monolayer's are those of the lone sheet. A crystal's have r²SCAN's shift from spin–orbit coupling, which nothing else has, and a glass's lie in the tails of its bands. Against 10 measured levels of dangling bonds at Si and SiC under SiO₂, HSE06 was 0.58 eV off on average (28% of the gap). That failed our check, as it did no better between like cases than predicting no change. On Si its +1/0 levels were on average 0.31 eV too low (28%), and its 0/−1 levels 0.13 eV too high (12%). On SiC those of a C adatom over a second-layer C, which may not be the measured centre, were 2.01 eV too high (62%). Against 46 measured levels of main-group defects in bulk crystals, placed in the middle of such stacks' channels, HSE06 gave a value for 43, and was 0.13 eV off on average (7% of the gap). That missed our marks, but beat predicting no change between like cases. Against 24 measured levels of transition metals placed likewise, HSE06 was 0.18 eV off on average (13% of the gap). That passed our check. Against 9 measured levels in insulators, which are less surely assigned, HSE06 gave a value for 7, and was 0.54 eV off on average (8% of the insulator's calculated gap), mostly too low. That missed our marks, but beat predicting no change between like cases. Against 36 measured valence offsets at insulators, HSE06 was 0.73 eV off on average (36% of their size), mostly too low. That missed our marks, but beat predicting no change between like cases. HSE06's isotropic hyperfine couplings were a median of 22% from 9 measured ones. That missed our marks, but beat predicting no change between like cases."], "members": [{"member": "0.3 Å into the amorphous In₃GaZn₂O₈ from interface 1, amorphous In₃GaZn₂O₈ under amorphous Al₂O₃ (at Al179, which was bonded to five O)", "note": "In HSE06's charge +1 the stack's own anions have bonded to each other (O112–O130), which takes two holes. A level that makes such a bond may be the stack's own, and the search reaches it beside only some defects. In a cell of twice the area, charge +1 relaxed to other bonds, which is part of its change there.", "HSE06": 5.72, "HISS": 5.87, "r²SCAN": 5.74}, {"member": "0.3 Å into the amorphous Al₂O₃ from interface 1, amorphous In₃GaZn₂O₈ under amorphous Al₂O₃ (at Al169, which was bonded to four O)", "note": "In HSE06's charge +1 the stack's own anions have bonded to each other (O105–O254), which takes two holes. A level that makes such a bond may be the stack's own, and the search reaches it beside only some defects.", "HSE06": 5.77, "HISS": 6.15, "r²SCAN": 5.66}, {"member": "1.3 Å into the amorphous Al₂O₃ from interface 1, amorphous In₃GaZn₂O₈ under amorphous Al₂O₃ (at Al178, which was bonded to four O)", "note": "In HSE06's charge +1 the stack has rebonded well beyond the defect, and an atom over 5 Å away has moved by over 1 Å. Its energy and levels include that rearrangement. In HSE06's charge +1 the stack's own anions have bonded to each other (O138–O264), which takes two holes. A level that makes such a bond may be the stack's own, and the search reaches it beside only some defects.", "HSE06": 5.93, "HISS": 6.47, "r²SCAN": 5.64}, {"member": "5.2 Å into the amorphous Al₂O₃ from interface 1, amorphous In₃GaZn₂O₈ under amorphous Al₂O₃ (at Al174, which was bonded to five O)", "HSE06": 6.41, "HISS": 6.71, "r²SCAN": 6.12}], "agreement": {"margin": 0.05, "all methods": {"on_each_member's_sign": {"agree": 4, "disagree": 0}, "on_each_pair's_order": {"agree": 3, "disagree": 2, "too_close_to_tell": 1}}, "HISS against HSE06": {"on_each_member's_sign": {"agree": 4, "disagree": 0}, "on_each_pair's_order": {"agree": 5, "disagree": 0, "too_close_to_tell": 1}, "mean_difference": 0.343, "mean_absolute_difference_as_percent_of_the_mean_size": 5.7, "mean_absolute_difference_in_changes_between_members_as_percent_of_their_mean_size": 56.1}, "r²SCAN against HSE06": {"on_each_member's_sign": {"agree": 4, "disagree": 0}, "on_each_pair's_order": {"agree": 3, "disagree": 1, "too_close_to_tell": 2}, "mean_difference": -0.167, "mean_absolute_difference_as_percent_of_the_mean_size": 3.0, "mean_absolute_difference_in_changes_between_members_as_percent_of_their_mean_size": 49.8}}}, {"quantity": "the formation energy of charge −1, in eV, with atoms exchanged with their elements and the Fermi level at the valence edge of amorphous In₃GaZn₂O₈", "methods_and_checks": ["Plane-wave PAW DFT, with waves that fade out about a cutoff of 510 eV and end at 561, the one k-point (¼, ¼, ¼) and 0.01 eV of Gaussian smearing. The meta-GGA r²SCAN and the screened hybrid HSE06 each relaxed all the atoms, at a fixed lattice. Each cell is a periodic stack of 200 to 350 atoms or so, and a charge's images are corrected for in a model of layered dielectrics. Each charge has the lowest form that a search found near that site with the charge kept at the defect. Where a level lies outside the stack's gap, one of its charges is only metastable, and may lie several eV over a form that gives its carrier to the bands. A layer's band edges are calculated apart, in the same functional on a k-mesh, and lined up by the potential at its inner atoms. They are the bulk material's, and lack a thin layer's confinement, though a monolayer's are those of the lone sheet. A crystal's have r²SCAN's shift from spin–orbit coupling, which nothing else has, and a glass's lie in the tails of its bands. Against 10 measured levels of dangling bonds at Si and SiC under SiO₂, HSE06 was 0.58 eV off on average (28% of the gap). That failed our check, as it did no better between like cases than predicting no change. On Si its +1/0 levels were on average 0.31 eV too low (28%), and its 0/−1 levels 0.13 eV too high (12%). On SiC those of a C adatom over a second-layer C, which may not be the measured centre, were 2.01 eV too high (62%). Against 46 measured levels of main-group defects in bulk crystals, placed in the middle of such stacks' channels, HSE06 gave a value for 43, and was 0.13 eV off on average (7% of the gap). That missed our marks, but beat predicting no change between like cases. Against 24 measured levels of transition metals placed likewise, HSE06 was 0.18 eV off on average (13% of the gap). That passed our check. Against 9 measured levels in insulators, which are less surely assigned, HSE06 gave a value for 7, and was 0.54 eV off on average (8% of the insulator's calculated gap), mostly too low. That missed our marks, but beat predicting no change between like cases. Against 36 measured valence offsets at insulators, HSE06 was 0.73 eV off on average (36% of their size), mostly too low. That missed our marks, but beat predicting no change between like cases. HSE06's isotropic hyperfine couplings were a median of 22% from 9 measured ones. That missed our marks, but beat predicting no change between like cases."], "members": [{"member": "0.3 Å into the amorphous In₃GaZn₂O₈ from interface 1, amorphous In₃GaZn₂O₈ under amorphous Al₂O₃ (at Al179, which was bonded to five O)", "note": "In HSE06's charge +1 the stack's own anions have bonded to each other (O112–O130), which takes two holes. A level that makes such a bond may be the stack's own, and the search reaches it beside only some defects. In a cell of twice the area, charge +1 relaxed to other bonds, which is part of its change there.", "HSE06": 6.75, "HISS": 7.43, "r²SCAN": 5.99}, {"member": "0.3 Å into the amorphous Al₂O₃ from interface 1, amorphous In₃GaZn₂O₈ under amorphous Al₂O₃ (at Al169, which was bonded to four O)", "note": "In HSE06's charge +1 the stack's own anions have bonded to each other (O105–O254), which takes two holes. A level that makes such a bond may be the stack's own, and the search reaches it beside only some defects.", "HSE06": 6.77, "HISS": 7.59, "r²SCAN": 5.92}, {"member": "1.3 Å into the amorphous Al₂O₃ from interface 1, amorphous In₃GaZn₂O₈ under amorphous Al₂O₃ (at Al178, which was bonded to four O)", "note": "In HSE06's charge +1 the stack has rebonded well beyond the defect, and an atom over 5 Å away has moved by over 1 Å. Its energy and levels include that rearrangement. In HSE06's charge +1 the stack's own anions have bonded to each other (O138–O264), which takes two holes. A level that makes such a bond may be the stack's own, and the search reaches it beside only some defects.", "HSE06": 6.84, "HISS": 7.76, "r²SCAN": 5.95}, {"member": "5.2 Å into the amorphous Al₂O₃ from interface 1, amorphous In₃GaZn₂O₈ under amorphous Al₂O₃ (at Al174, which was bonded to five O)", "HSE06": 7.17, "HISS": 7.84, "r²SCAN": 6.33}], "agreement": {"margin": 0.05, "all methods": {"on_each_member's_sign": {"agree": 4, "disagree": 0}, "on_each_pair's_order": {"agree": 3, "disagree": 1, "too_close_to_tell": 2}}, "HISS against HSE06": {"on_each_member's_sign": {"agree": 4, "disagree": 0}, "on_each_pair's_order": {"agree": 5, "disagree": 0, "too_close_to_tell": 1}, "mean_difference": 0.772, "mean_absolute_difference_as_percent_of_the_mean_size": 11.2, "mean_absolute_difference_in_changes_between_members_as_percent_of_their_mean_size": 66.9}, "r²SCAN against HSE06": {"on_each_member's_sign": {"agree": 4, "disagree": 0}, "on_each_pair's_order": {"agree": 3, "disagree": 0, "too_close_to_tell": 3}, "mean_difference": -0.835, "mean_absolute_difference_as_percent_of_the_mean_size": 12.1, "mean_absolute_difference_in_changes_between_members_as_percent_of_their_mean_size": 30.1}}}]}